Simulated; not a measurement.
{"formula": "PtZn5", "space_group": "C2/m", "property": "Bader charges", "method": {"name": "r²SCAN, with Bader's analysis of the density", "program": "our DFT code", "known_error": "In our tests on over 100 crystals, our DFT code's and VASP's mean charges of an element differed by 0.01 e in the median, and by about 0.3 e at most, in perchlorates, where our DFT code's match a calculation with all the electrons."}, "notes": ["Sites are numbered by element in the order of the structure's list, and are given only where an element's atoms differ by 0.05 e or more.", "A Bader charge is not an oxidation state: in a salt it's usually smaller, and in an alloy it also counts how the atoms share the space.", "Our own script averages the atoms' charges, and gives any maximum of the density on a bond between two like atoms of a non-metal or metalloid to those atoms.", "Electrons between the atoms, as in an electride, count as an atom's unless the density has a maximum there.", "The values leave out spin–orbit coupling."], "caution": "The crystal's structure or ground state is in some doubt; see the notes after the results.", "structure": {"cell": {"a": 4.657, "b": 8.172, "c": 4.66, "beta": 109.1}, "sites": [["Pt", "2a", 0, 0, 0], ["Zn", "2d", 0, 0.5, 0.5], ["Zn", "4g", 0, 0.3327, 0], ["Zn", "4h", 0, 0.1659, 0.5]], "relaxed_in": "r²SCAN", "starting_structure": "a calculated one from the Alexandria database"}, "values": {"mean_charges_e": {"Pt": -1.13, "Zn": 0.23}, "charges_of_unlike_sites_e": {"Zn1": 0.18, "Zn2": 0.31, "Zn3": 0.16}, "mean_basin_volumes_Å3": {"Pt": 20.4, "Zn": 12.7}}, "ground_state": {"method": "r²SCAN", "program": "our DFT code", "energy_above_hull_meV_per_atom": 54, "magnetic_order": "none"}, "notes_on_the_results": {"notes": ["The remaining notes are on the crystal's structure and ground state.", "Another structure of this formula, one from Alexandria in space group P-62m, lies 22 meV per atom below the crystal."]}, "run_times": {"this_property": ["Our DFT code, r²SCAN single point with Bader charges (6 atoms, 972 k-points): 58 s on 4 vCPUs (Intel Xeon)."]}}